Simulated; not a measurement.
{"material": "Cu(001) on Mo-ended MoB₂(0001) (rhombohedral MoB₂ structure)", "family": "metal films on borides", "design": {"metal": "Cu(001)", "substrate": "MoB2(0001):Mo"}, "interface": "Cu(001) on Mo-ended MoB₂(0001) (rhombohedral MoB₂ structure)", "metal_structure": "fcc", "model": "A clean film on a clean face, at 0 K. It is strained to a common cell with at least six of its atoms to a layer, and never to a smaller one or a multiple of that, even where the two lattices match, so it usually meets the face at many different sites. The work of adhesion is the work to part them, or twice the metal's surface energy if that is less. The contact angle follows from it by the Young–Dupré equation.", "method": "r²SCAN+rVV10 with PAW at 450 eV, in the DFT code. The learned potential PET-MAD searched for the face's reconstruction and the film's placing, and DFT relaxed the lowest that it found, with the ceramic's lower half held and the film's outer layers rigid. There is no dipole correction. Each material's crystal and surface energy, and an insulator's band edges, were calculated once beforehand, and aren't among this design's timed runs.", "check_against_measurements": {"summary": "The work of adhesion was compared with published wetting, mostly read at second hand (Samsonov 1973, Passerone 2006 and 2007, and others). Nearly all is of liquid drops, whose works were divided by 0.78, the median ratio of the liquids' measured tensions to the calculated surface energies. On 18 pairs, changes were 1.21 J/m² off, against 1.36 for predicting none. All 18 were calculated to wet fully, though 13 were measured at over 90°, perhaps on oxidised faces. Each value is then twice the metal's surface energy, whatever the substrate. With one disputed pair, Cu on TiB₂, the method is no better than predicting no change. The height is unchecked. Those pairs are all on TiB₂, ZrB₂ and HfB₂, so the other borides are unchecked, as are films of Sb, Bi and compounds.", "properties": {"work of adhesion": {"bar": "missed, with an error in a change of 1.21 J/m² where at most 0.45 was allowed, and 55% of signs right where 80% were needed", "least_change_taken_as_resolved": "1.3 J/m²"}}}, "warnings": ["This face's ending names its highest atoms, or an ionic crystal's highest cation, which needn't make up its whole outer plane."], "work_of_adhesion_J_per_m2": 4.04, "work_to_part_J_per_m2": 4.17, "work_to_part_before_sides_relax_J_per_m2": 4.29, "work_to_part_by_PET_MAD_J_per_m2": 3.73, "given_back_as_sides_relax_J_per_m2": {"film": 0.03, "ceramic": 0.08}, "contact_angle_degrees": 0, "metal_surface_energy_J_per_m2": 2.02, "ceramic_surface_energy_mean_of_both_faces_J_per_m2": 3.67, "first_layer_above_highest_ceramic_atom_angstrom": 2.11, "first_layer_to_nearest_ceramic_atom": {"Cu–B": {"least_angstrom": 3.65, "mean_angstrom": 3.75, "film_atoms": 6, "film_atoms_near_the_least": 6, "near_means_within_angstrom": 0.35}, "Cu–Mo": {"least_angstrom": 2.54, "mean_angstrom": 2.57, "film_atoms": 6, "film_atoms_near_the_least": 6, "near_means_within_angstrom": 0.35}}, "in_the_top_angstrom_of_a_cell_of_the_bare_face": "1 Mo", "area_angstrom2": 39.2, "film_principal_strains": [0.0351, -0.0039], "angle_as_laid_between_film_shortest_in_plane_bond_and_face_shortest_repeat_degrees": 0.0, "k_mesh": [5, 4, 1], "crystals": ["MoB₂ is indexed in R-3m, with a = 3.010 Å, c = 20.848 Å, as DFT relaxed it. It started from the Materials Project's entry mp-2331, which PET-MAD relaxed first."], "structure_relaxed_by_PET_MAD": {"cell_angstrom": [[-4.514, -2.606, 0.0], [1.505, -7.819, 0.0], [0.0, 0.0, 30.764]], "elements": ["B", "B", "B", "B", "B", "B", "B", "B", "B", "B", "Mo", "Mo", "Mo", "Mo", "Mo", "B", "B", "B", "B", "B", "B", "B", "B", "B", "B", "Mo", "Mo", "Mo", "Mo", "Mo", "B", "B", "B", "B", "B", "B", "B", "B", "B", "B", "Mo", "Mo", "Mo", "Mo", "Mo", "B", "B", "B", "B", "B", "B", "B", "B", "B", "B", "Mo", "Mo", "Mo", "Mo", "Mo", "Cu", "Cu", "Cu", "Cu", "Cu", "Cu", "Cu", "Cu", "Cu", "Cu", "Cu", "Cu", "Cu", "Cu", "Cu", "Cu", "Cu", "Cu", "Cu", "Cu", "Cu", "Cu", "Cu", "Cu"], "positions_angstrom": [[0.001, -6.948, 5.5], [-1.504, -4.341, 5.5], [-3.009, -6.948, 5.5], [0.001, -1.735, 5.5], [-1.504, -9.554, 5.5], [-1.504, -7.816, 5.51], [-3.009, -5.21, 5.51], [0.001, -5.21, 5.51], [-1.504, -2.603, 5.51], [-3.009, -10.422, 5.51], [-1.504, -6.079, 7.093], [-3.009, -3.473, 7.093], [0.0, -3.473, 7.093], [0.0, -8.686, 7.093], [-3.009, -8.686, 7.093], [-1.505, -7.818, 8.689], [-3.01, -5.212, 8.689], [0.0, -5.212, 8.689], [-1.505, -2.605, 8.689], [-3.01, -10.424, 8.689], [-1.504, -6.08, 9.286], [-3.008, -3.474, 9.286], [0.001, -3.474, 9.286], [0.001, -8.687, 9.286], [-3.008, -8.687, 9.286], [-1.505, -7.819, 10.894], [-3.01, -5.213, 10.894], [0.0, -5.213, 10.894], [-1.505, -2.606, 10.894], [0.0, 0.0, 10.894], [-1.506, -6.083, 12.446], [-3.01, -3.477, 12.446], [0.0, -3.477, 12.445], [-1.504, -0.87, 12.445], [-3.01, -8.69, 12.446], [0.0, -6.952, 12.493], [-1.505, -4.345, 12.492], [-3.009, -6.952, 12.493], [0.001, -1.738, 12.494], [-3.01, -1.739, 12.492], [-1.503, -7.824, 14.038], [-3.008, -5.216, 14.044], [-0.002, -5.211, 14.039], [-1.506, -2.608, 14.038], [-3.01, -10.425, 14.044], [-0.004, -6.949, 15.637], [-1.511, -4.342, 15.64], [-3.012, -6.954, 15.637], [-0.004, -1.74, 15.638], [-1.507, -9.562, 15.639], [-1.494, -7.841, 16.271], [-3.017, -5.234, 16.29], [-0.012, -5.195, 16.271], [-1.501, -2.606, 16.268], [1.484, -7.817, 16.291], [-0.058, -6.851, 17.794], [-1.546, -4.295, 17.812], [-2.951, -7.05, 17.794], [0.015, -1.73, 17.788], [-1.482, -9.617, 17.812], [-3.342, -3.667, 19.992], [-5.711, -5.036, 19.959], [-4.434, -7.192, 19.937], [-3.118, -9.356, 19.95], [-2.136, -5.844, 19.95], [-5.436, -10.672, 19.938], [-2.898, -1.953, 21.753], [-5.158, -3.272, 21.697], [-3.907, -5.439, 21.696], [-2.658, -7.605, 21.708], [-6.148, -6.75, 21.753], [-4.904, -8.927, 21.708], [-3.4, -3.702, 23.484], [-5.657, -5.005, 23.484], [-4.403, -7.177, 23.484], [-3.149, -9.349, 23.484], [-2.146, -5.874, 23.484], [-5.406, -10.652, 23.484], [-2.898, -1.964, 25.264], [-5.155, -3.267, 25.264], [-3.901, -5.439, 25.264], [-2.647, -7.611, 25.264], [-6.158, -6.742, 25.264], [-4.904, -8.914, 25.264]]}, "structure_relaxed_by_DFT": {"cell_angstrom": [[-4.514, -2.606, 0.0], [1.505, -7.819, 0.0], [0.0, 0.0, 30.764]], "elements": ["B", "B", "B", "B", "B", "B", "B", "B", "B", "B", "Mo", "Mo", "Mo", "Mo", "Mo", "B", "B", "B", "B", "B", "B", "B", "B", "B", "B", "Mo", "Mo", "Mo", "Mo", "Mo", "B", "B", "B", "B", "B", "B", "B", "B", "B", "B", "Mo", "Mo", "Mo", "Mo", "Mo", "B", "B", "B", "B", "B", "B", "B", "B", "B", "B", "Mo", "Mo", "Mo", "Mo", "Mo", "Cu", "Cu", "Cu", "Cu", "Cu", "Cu", "Cu", "Cu", "Cu", "Cu", "Cu", "Cu", "Cu", "Cu", "Cu", "Cu", "Cu", "Cu", "Cu", "Cu", "Cu", "Cu", "Cu", "Cu"], "positions_angstrom": [[0.001, -6.948, 5.5], [-1.504, -4.341, 5.5], [-3.009, -6.948, 5.5], [0.001, -1.735, 5.5], [-1.504, -9.554, 5.5], [-1.504, -7.816, 5.51], [-3.009, -5.21, 5.51], [0.001, -5.21, 5.51], [-1.504, -2.603, 5.51], [-3.009, -10.422, 5.51], [-1.504, -6.079, 7.093], [-3.009, -3.473, 7.093], [0.0, -3.473, 7.093], [0.0, -8.686, 7.093], [-3.009, -8.686, 7.093], [-1.505, -7.818, 8.689], [-3.01, -5.212, 8.689], [0.0, -5.212, 8.689], [-1.505, -2.605, 8.689], [-3.01, -10.424, 8.689], [-1.504, -6.08, 9.286], [-3.008, -3.474, 9.286], [0.001, -3.474, 9.286], [0.001, -8.687, 9.286], [-3.008, -8.687, 9.286], [-1.505, -7.819, 10.894], [-3.01, -5.213, 10.894], [0.0, -5.213, 10.894], [-1.505, -2.606, 10.894], [0.0, 0.0, 10.894], [-1.505, -6.081, 12.442], [-3.01, -3.475, 12.443], [0.001, -3.475, 12.438], [-1.504, -0.868, 12.438], [-3.009, -8.688, 12.442], [0.0, -6.949, 12.495], [-1.505, -4.343, 12.493], [-3.009, -6.951, 12.496], [0.0, -1.737, 12.497], [-3.009, -1.737, 12.493], [-1.5, -7.823, 14.045], [-3.008, -5.215, 14.044], [-0.001, -5.206, 14.044], [-1.505, -2.606, 14.044], [-3.011, -10.422, 14.044], [0.001, -6.945, 15.676], [-1.51, -4.342, 15.674], [-3.005, -6.952, 15.675], [0.001, -1.737, 15.678], [-1.506, -9.562, 15.674], [-1.493, -7.839, 16.286], [-3.02, -5.236, 16.311], [-0.012, -5.192, 16.286], [-1.5, -2.604, 16.278], [1.479, -7.816, 16.311], [-0.046, -6.846, 17.806], [-1.543, -4.295, 17.813], [-2.944, -7.044, 17.806], [0.02, -1.726, 17.795], [-1.482, -9.616, 17.814], [-3.347, -3.671, 19.958], [-5.719, -5.041, 19.912], [-4.435, -7.207, 19.91], [-3.113, -9.359, 19.93], [-2.137, -5.836, 19.928], [-5.448, -10.664, 19.909], [-2.895, -1.958, 21.702], [-5.166, -3.276, 21.641], [-3.914, -5.444, 21.641], [-2.656, -7.61, 21.661], [-6.151, -6.743, 21.702], [-4.907, -8.922, 21.661], [-3.402, -3.703, 23.412], [-5.66, -5.006, 23.412], [-4.406, -7.178, 23.412], [-3.152, -9.35, 23.412], [-2.148, -5.875, 23.412], [-5.409, -10.654, 23.412], [-2.901, -1.966, 25.193], [-5.158, -3.269, 25.193], [-3.904, -5.441, 25.193], [-2.65, -7.613, 25.193], [-6.161, -6.744, 25.193], [-4.907, -8.916, 25.193]]}, "work_of_adhesion_is_capped": "The calculated work to part is larger than the metal's own work of cohesion, so the work of adhesion is the latter. The work to part is the interface's, and a margin of under about 0.1 J/m² doesn't settle which would break first.", "run_times": ["search of a film's placings with PET-MAD (84 atoms): 55 s on 16 vCPUs (AMD EPYC).", "r²SCAN+rVV10 relaxation of a slab, 5 runs (24 to 84 atoms): 58 to 136 s each on 16 vCPUs (AMD EPYC, Intel Xeon)."]}